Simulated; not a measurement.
{"formula": "Cu2PdSi", "space_group": "Cmcm", "property": "optical response and colour of a metal", "method": {"name": "r²SCAN", "program": "dft", "known_error": "In our tests on 21 metals, its reflectance near 633 nm missed the measured one by 4 percentage points in the median, but by 19 to 28 in copper, TiN and AuAl₂, and in an earlier test by 38 in VN."}, "notes": ["The spectrum is that of independent particles, without local fields or spin–orbit coupling. The free electrons' damping isn't calculated, but taken as 0.1 eV. The transitions between bands are smeared by 0.1 eV, and their lifetimes, which would smooth peaks and dips, are left out.", "A reflectance is a flat surface's at normal incidence, and the colour is that of its mirror reflection in daylight. They and ε are means over polarisations. The film is free-standing and has that mean ε, and the sunlight is AM1.5G. The sphere is far smaller than the wavelength, and a value for a range is a mean over photon energy.", "r²SCAN puts the filled d bands of Cu too high, so any transitions from them begin too low, in a true metal by some tenths of an eV.", "The lowest plasmon is taken as the first energy at which ε₁ rises through zero with an ε₂ under 2, or under 5 if that zero is sharp. The strongest peak of energy loss can lie far higher. Over 8 eV ε₁ often grazes zero, so the plasmon can be many eV wide, and another zero could have counted. Its energy hasn't been tested against measurement."], "structure": {"cell": {"a": 2.96, "b": 8.924, "c": 7.711}, "sites": [["Cu", "8f", 0, 0.1369, 0.03], ["Pd", "4c", 0, 0.4606, 0.25], ["Si", "4c", 0, 0.7398, 0.25]], "relaxed_in": "r²SCAN", "starting_structure": "a calculated one from the Alexandria database"}, "values": {"unscreened_plasma_energy_of_free_electrons_eV": 4.59, "least_unscreened_plasma_energy_over_polarisations_eV": 4.22, "polarisation_of_plasmon_and_onset": "along a", "lowest_plasmon_eV": 14.97, "interband_onset_eV": null, "reflectance_percent": {"450 nm": 52, "550 nm": 60, "633 nm": 66, "650 nm": 66}, "permittivity_at_633_nm": {"ε1": -11, "ε2": 19}, "interband_ε2": {"0.5 eV": 43, "0.75 eV": 44, "1 eV": 44, "1.25 eV": 42, "1.5 eV": 34, "2 eV": 18, "3 eV": 10, "5 eV": 6.7}, "plasmonic_quality_−ε1/ε2_at_633_nm": 0.58, "colour_CIELAB": {"L*": 82, "a*": 1, "b*": 8, "C*": 8}, "sunlight_absorbed_by_an_opaque_piece_percent": 37, "daylight_through_a_10_nm_film_percent": 27, "width_of_hyperbolic_range_eV": 0.0, "absorption_of_a_small_sphere_in_water_um2_per_um3": {"400 to 700 nm": 19, "700 to 1350 nm": 4.1}, "mean_interband_ε2_from_800_to_2500_nm": 42}, "ground_state": {"method": "r²SCAN", "program": "dft", "energy_above_hull_meV_per_atom": 74, "magnetic_order": "none"}, "notes_on_the_results": {"notes": ["The free electrons' plasma energy is 4.59 eV (4.8 along a, 4.8 along b and 4.2 along c). The plasmon is given for light polarised along a, where the crystal conducts best. That polarisation's ε₁ first rises through zero at 1.33 eV, but with an ε₂ of 22 that is too damped to count as a plasmon. The lowest zero that is sharp, or has little loss, is the plasmon at 14.97 eV.", "For light polarised along a, the ε₂ of the transitions between bands is already over 1 at 0.3 eV, the lowest energy that is looked at, so no onset is given. A clear window, in which it stays under 1 just above the plasmon, is looked for only where the plasmon lies under 5 eV.", "At 633 nm, by axis, ε is −1.1 + 20i along a, −22 + 20i along b and −11 + 18i along c. Depending on the polarisation, it reflects 54% along a, 77% along b and 66% along c, a contrast of 22 points by the unrounded values.", "The absorption of a small sphere of it in water has no strong, clear peak between 0.5 and 5 eV, but rises to 60 μm² per μm³ by 5 eV. The sphere's plasmon needs ε₁ near −3.5 and a small ε₂.", "From 4.64 eV to 6.65 eV, ε₁ is negative for one polarisation and positive for another, and that is the widest of several such stretches. But to count as hyperbolic it has to be larger in size than ε₂ in both, and no such range is 0.05 eV wide. Within that stretch it comes nearest at 5.80 eV, where ε is 1.3 + 7.4i along a, −0.84 + 6.7i along b and 0.37 + 6.5i along c."]}, "run_times": {"this_property": ["r²SCAN single point with independent-particle optics (8 atoms, 576 k-points, 288-point k-mesh for the optics, 105 bands, k·p interpolation between the k-points): 94 s on 4 vCPUs (AMD EPYC)."]}}